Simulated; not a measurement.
{"formula": "Cs2LiWF6", "space_group": "Pmmn", "property": "orbital make-up of the electronic states", "method": {"name": "r²SCAN+U (U = 3 eV on W), with Löwdin's projections of the states", "program": "our DFT code", "known_error": "In our tests on eleven compounds of Cr to Ni, VASP's U, which acts on other orbitals than our DFT code's, gave the d states 1 to 9 points more of the valence edge, in one made the lowest empty state another band's, and moved the d states' centre up by up to 0.4 eV and the anion's p down by up to 0.6 in the five where those were compared, while another choice of orbitals often changes a share by 10 to 60% of itself."}, "notes": ["Our DFT code projects the states on free atoms' orbitals, made orthogonal by Löwdin's method, and our own script averages over energy, so counts and shares are approximate.", "A shell's centre is the mean energy of the middle 80% of its filled states, over all its element's atoms, and its marks are the means around their 10% and 90% points. Its count includes its share of the bonds, so a formally empty shell has one too.", "What a shell has below the lowest energy that is counted, as in the 2s bands of N, O and F, is left out, so its count can be short.", "Energies are from the valence-band top, and states are counted down to −12 eV, or −17 for Cs 5p. A shell may have gaps between its marks, so its centre is a mean and needn't be a level. Weight in a distant band can pull a mark far out, and the centre too.", "The U lowers the filled states of the shell that it acts on and raises the empty ones, so these figures depend on its size.", "The shares of the highest filled and the lowest empty state are means over any states that are degenerate with them. Those within 0.3 eV can differ, since a flatter band nearby can outweigh that state.", "The empty d shell of Cs isn't projected on, so the other atoms' shares take in part of that weight.", "These states are calculated without spin–orbit coupling, which would split Cs 5p and W 5d.", "The remaining notes are on the crystal's structure and ground state.", "The gap in r²SCAN+U may be too narrow, but a U on Mo or W can also open a gap in a crystal that is really a metal.", "The magnetic orders were compared without spin–orbit coupling, which is strong on W, and can change which is lowest.", "r²SCAN+U can choose the wrong magnetic order, or give one to a crystal that really has none."], "caution": "Some of these results are doubtful; see the notes after them.", "values": {"filled_shells": {"Cs 5p": {"electrons_per_atom": 5.9, "centre_eV": -7.62, "lower_mark_eV": -8.1, "upper_mark_eV": -5.7}, "W 5d": {"electrons_per_atom": 3.8, "centre_eV": -2.42, "lower_mark_eV": -6.3, "upper_mark_eV": -0.1}, "F 2p": {"electrons_per_atom": 5.7, "centre_eV": -4.69, "lower_mark_eV": -6.2, "upper_mark_eV": -3.8}}, "shares_within_0.3_eV_of_the_valence_band_top_percent": {"W 5d": 70, "F 2p": 28, "the rest": 2}, "shares_within_0.3_eV_of_the_conduction_band_bottom_percent": {"F 2p": 3, "the rest": 97}, "shares_of_the_highest_filled_state_percent": {"W 5d": 70, "F 2p": 29, "the rest": 1}, "shares_of_the_lowest_empty_state_percent": {"F 2p": 1, "the rest": 98}, "other_spins_edge_below_the_valence_band_top_eV": 3.66, "other_spins_edge_above_the_conduction_band_bottom_eV": 0.47, "top_and_bottom_have_opposite_spins": false}, "structure": {"origin_choice": 2, "cell": {"a": 6.391, "b": 8.043, "c": 6.664}, "sites": [["Cs", "4e", 0.25, 0.5081, 0.2242], ["Li", "2a", 0.25, 0.25, 0.6494], ["W", "2b", 0.25, 0.75, 0.7202], ["F", "4e", 0.25, 0.011, 0.7225], ["F", "4f", 0.5055, 0.25, 0.4933], ["F", "4f", 0.5282, 0.25, 0.0562]], "relaxed_in": "r²SCAN+U (U = 3 eV on W)", "starting_structure": "a calculated one from the Alexandria database"}, "ground_state": {"method": "r²SCAN+U", "program": "our DFT code", "energy_above_hull_meV_per_atom": 39, "magnetic_order": "ferromagnetic", "kind_of_order_is_decided_in_this_method": false}, "notes_on_the_results": {"notes": ["The highest energy at which Cs 5p holds most of the states is −7.02 eV, and the next band begins 0.35 eV above that.", "The rest of the states lies in shells that aren't named, such as most elements' outer s, or in no orbital, as between the atoms. At the conduction-band bottom it is so large that the named shells are a poor description. Most metals' empty p shells aren't projected on, so their neighbours' counts and shares take in part of that weight.", "The remaining notes are on the crystal's structure and ground state.", "The lowest calculated mixture of competing phases rests on the fitted energy of W, with which that metal's compounds are usually off by 0.1 eV for each of its atoms, and seldom by over 0.3. Alloys and other metal-rich compounds of W are left out in r²SCAN+U, and one of them might lower the mixture.", "The magnetic order is undecided, since the lowest states are too close to rank with confidence.", "The gap depends on the order: in r²SCAN+U and on the same k-points, another state, with opposed spins and no net moment, has a gap that is 0.26 eV wider."]}, "run_times": {"this_property": ["Our DFT code, r²SCAN+U single point with density of states (20 atoms, 48 k-points, 567-point k-mesh for the density of states, spin-polarised): 68 s on 16 vCPUs (Intel Xeon)."]}}